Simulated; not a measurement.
{"formula": "Np3Si2", "space_group": "P4/mbm", "property": "magnetic ground state among collinear orders", "method": {"name": "r²SCAN", "program": "dft", "known_error": "On compounds of Ce, Yb and the actinides in our tests, it told rightly whether a magnet has a net moment or is an antiferromagnet in 29 of 41, and gave moments to 30 of 43 that have no magnetic order."}, "notes": ["The moments are spins alone, and a site's is that within a sphere whose radius is about 0.4 of its atom's shortest bond.", "A label such as Np1 counts that element's sites, in the structure's order.", "The values with spin–orbit coupling rest on a further run, with no atom moved and the spins started along c. All the others leave it out. A small change in an actinide's spin doesn't show that the coupling matters little.", "The polarisation is averaged over about 0.1 eV.", "A partly filled 5f shell has several states in r²SCAN, and a calculation can end in one that is up to 0.1 eV per atom above the lowest, with another gap and another ranking of the magnetic orders. In our tests, r²SCAN's volumes for metals with moments on uranium, plutonium or americium ran from 6% too small to 15% too large.", "The moments on neptunium are the spins alone, without the orbital moment, which opposes the spin and is usually as large or larger. The real moments on neptunium, and their order, may be quite different, and in many such metals they vanish.", "DFT can miss strong correlation in the 5f bands of neptunium, so the real states at the Fermi level may be quite different.", "r²SCAN can give a metal moments that are too large, or that the real one lacks, and can choose the wrong order."], "caution": "Some of these results are doubtful; see the notes after them.", "structure": {"cell": {"a": 7.55, "c": 4.205}, "sites": [["Np", "2a", 0, 0, 0], ["Np", "4h", 0.1801, 0.6801, 0.5], ["Si", "4g", 0.3874, 0.8874, 0]], "relaxed_in": "r²SCAN", "starting_structure": "a calculated one from the Materials Project"}, "values": {"magnetic_order": "ferromagnetic", "kind_of_order_is_decided_in_this_method": false, "net_moment_μB_per_formula_unit": 13.72, "magnetisation_T": 1.33, "site_moments_μB": {"Np1": 3.95, "Np2": 3.84, "Si": -0.08}, "spin_polarisation_at_fermi_level_percent": 56, "with_spin_orbit": {"sizes_of_spin_moments_μB": {"Np": {"from": 3.65, "to": 3.76}}, "net_spin_moment_μB_per_formula_unit": 13.14}, "without_it_on_the_same_k_points": {"sizes_of_spin_moments_μB": {"Np": {"from": 3.83, "to": 3.94}}, "net_spin_moment_μB_per_formula_unit": 13.66}, "list_of_orders_from_another_structure_or_filling": [{"order": "spins opposed in half of the Np1–Np2 pairs at 3.46 Å, all of the Np2–Np2 pairs at 3.82 Å and half at 3.89 Å", "energy_meV_per_magnetic_atom": -28}, {"order": "spins opposed in half of the Np1–Np2 pairs at 3.46 Å, none of the Np2–Np2 pairs at 3.82 Å and half at 3.89 Å", "energy_meV_per_magnetic_atom": -2.5}, {"order": "spins opposed in half of the Np1–Np2 pairs at 3.46 Å, none of the Np2–Np2 pairs at 3.82 Å and none at 3.89 Å", "energy_meV_per_magnetic_atom": -0.6}, {"order": "parallel spins", "energy_meV_per_magnetic_atom": 0}, {"order": "spins opposed in all of the Np1–Np2 pairs at 3.46 Å, none of the Np2–Np2 pairs at 3.82 Å and none at 3.89 Å", "energy_meV_per_magnetic_atom": 176}]}, "ground_state": {"method": "r²SCAN", "program": "dft", "energy_above_hull_meV_per_atom": 0}, "notes_on_the_results": {"notes": ["By their coarse meshes of k-points, the list's energies can be several meV off.", "The magnetic order is undecided, since an order that lay near or below parallel spins in rougher runs has no final run on this structure. The values are for the lowest that has one.", "This is the lowest state found from 18 collinear starts. The list's distances and energies, per Np, are from rougher runs with fewer k-points, on the structure to which parallel spins first relaxed. With the two compared states relaxed and with the full k-points, the best other state lies 34 meV per Np higher. The list leaves out further states, from +8.7 up.", "Parallel spins gain 71 meV per Np by a distortion that changes the crystal's symmetry, to which an opposed order led. Much of that gain may come from another filling of the f orbitals, and not from the atoms' moves.", "A distortion to a lower symmetry strains the crystal by up to 0.3% and shifts atoms by up to 0.02 Å, which is averaged out in the structure that is given.", "Another order, which lay 2.5 meV per Np below parallel spins in the rougher runs, has no final run on this state's structure. So their lead may be smaller.", "The list is from before parallel spins gained 71 meV per Np, so its differences hold much of that gain, and aren't couplings of the spins."]}}